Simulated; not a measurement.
{"formula": "CdSiN2", "space_group": "I-42d", "property": "Seebeck coefficient against doping and temperature", "of": {"carriers": "electrons"}, "method": {"name": "Boltzmann equation at a constant relaxation time, on HSE06's bands with spin–orbit coupling, as our own script fitted them to its levels and r²SCAN's", "program": "The DFT code and BoltzTraP2 26.3.1"}, "notes": ["BoltzTraP2 interpolated the bands from 165 k-points that symmetry leaves distinct, and misses further points near the edges by about 2 meV.", "Each mass is that of one parabolic band with as many electrons and the same conductivity or Seebeck coefficient.", "The values without an axis are for grains of all orientations side by side.", "While one sign of carrier conducts, the coefficient depends on how the relaxation time changes with energy, and not on its length. The second set of values has scattering in proportion to the density of states, which in doped crystals missed measurements by more, nearly always falling short, and sometimes had the wrong sign.", "The highest power factor is sought among the dopings of 10¹⁷ to 10²¹ per cm³ that give the coefficient the carriers' own sign, and leave the Fermi level within 0.5 eV of the gap.", "Doping only moves the Fermi level in the static crystal's bands, which is crude at 10²¹ per cm³. Phonon drag and polarons are left out, and whether the crystal can be so doped or so heated isn't calculated.", "The remaining notes are on the crystal's structure and ground state.", "The gap in r²SCAN is typically 20 to 30% too narrow, by our tests."], "caution": "Some of these results are doubtful; see the notes after them.", "structure": {"cell": {"a": 4.801, "c": 8.165}, "sites": [["Cd", "4a", 0, 0, 0], ["Si", "4b", 0, 0, 0.5], ["N", "8d", 0.3429, 0.25, 0.125]], "relaxed_in": "r²SCAN", "starting_structure": "a calculated one from the Alexandria database"}, "values": {"net_doping_per_cm3": [1e+18, 1e+19, 1e+20, 1e+21], "seebeck_coefficient_microvolt_per_K": {"300 K": [-352, -168, -48, null], "600 K": [-443, -250, -92, null], "900 K": [-498, -302, -129, null]}, "seebeck_coefficient_with_scattering_by_density_of_states_microvolt_per_K": {"300 K": [-302, -127, -27, null], "600 K": [-392, -201, -56, null], "900 K": [-444, -250, -84, null]}, "seebeck_coefficient_by_axis_microvolt_per_K": {"a": {"300 K": [-353, -168, -48, null], "600 K": [-444, -251, -93, null], "900 K": [-498, -303, -130, null]}, "c": {"300 K": [-352, -167, -47, null], "600 K": [-442, -248, -91, null], "900 K": [-496, -300, -127, null]}}, "conductivity_over_relaxation_time_1e18_per_ohm_m_s": {"300 K": [0.082, 0.81, 7.3, null], "600 K": [0.079, 0.78, 7.2, null], "900 K": [0.075, 0.75, 7.0, null]}, "conductivity_over_relaxation_time_by_axis_1e18_per_ohm_m_s": {"a": {"300 K": [0.084, 0.82, 7.5, null], "600 K": [0.08, 0.8, 7.4, null], "900 K": [0.077, 0.77, 7.2, null]}, "c": {"300 K": [0.08, 0.79, 7.0, null], "600 K": [0.076, 0.75, 6.8, null], "900 K": [0.072, 0.71, 6.6, null]}}, "fermi_level_above_the_conduction_band_bottom_eV": {"300 K": [-0.04, 0.04, 0.22, null], "600 K": [-0.14, -0.01, 0.21, null], "900 K": [-0.25, -0.07, 0.19, null]}, "conductivity_mass_in_electron_masses": {"300 K": [0.34, 0.35, 0.38, null], "600 K": [0.36, 0.36, 0.39, null], "900 K": [0.37, 0.38, 0.4, null]}, "seebeck_mass_in_electron_masses": {"300 K": [0.33, 0.33, 0.35, null], "600 K": [0.34, 0.34, 0.35, null], "900 K": [0.34, 0.35, 0.36, null]}, "highest_power_factor_over_relaxation_time_1e10_W_per_m_K2_s": {"300 K": 2.4, "600 K": 6.5, "900 K": 12}, "doping_at_that_power_factor_per_cm3": {"300 K": 2e+19, "600 K": 5e+19, "900 K": 9e+19}, "seebeck_coefficient_at_that_power_factor_microvolt_per_K": {"300 K": -131, "600 K": -134, "900 K": -134}, "gap_of_these_bands_eV": 3.0}, "ground_state": {"method": "r²SCAN", "program": "dft", "energy_above_hull_meV_per_atom": 23, "magnetic_order": "none"}, "notes_on_the_results": {"notes": ["The bands are r²SCAN's, corrected by a fit to HSE06's own levels at 48 k-points. Near the edges the fit misses a point that is left out of it by about 2 meV, on average.", "The bands have a gap of 3.00 eV, against a gap of 2.18 eV in r²SCAN with spin–orbit coupling.", "Within 0.3 eV of their bottom, the conduction bands have minima at Γ (one valley).", "A null Seebeck coefficient at one doping is where the Fermi level would lie over 0.5 eV beyond the gap, which wasn't calculated.", "The remaining notes are on the crystal's structure and ground state.", "Another structure of this formula, one from the Materials Project in space group Pna2_1, lies 6 meV per atom below the crystal."], "on_the_method": {"known_error": "In our only tests with gaps over 1 eV in r²SCAN, on three oxides and TiCoSb, whose gaps reach 2.2 eV, it fell short of all 14 measured coefficients, typically by a third."}}, "run_times": {"this_property": ["r²SCAN+SOC single point with band energies, 2 runs (8 atoms, 5×5×5 k-mesh): 11 s (bands at 50 k-points) and 19 s (bands at 134 k-points) on 16 vCPUs (AMD EPYC).", "r²SCAN+SOC single point with band energies, 4 runs (8 atoms, 5×5×5 k-mesh): from 11 s (bands at 3 k-points) to 16 s (bands at 16 k-points) on 4 vCPUs (AMD EPYC), summing to 52 s.", "Gaussian-process model of a hybrid's correction to the bands, 3 runs: 2 s each on 4 vCPUs (AMD EPYC), summing to 6 s.", "HSE06+SOC single point with band energies, 2 runs (8 atoms, 75 k-points, light settings): 74 s (bands at 16 k-points) and 91 s (bands at 20 k-points) on 16 vCPUs (AMD EPYC).", "BoltzTraP2, band interpolation and Boltzmann transport (8 atoms, 10 bands, 165 irreducible k-points): 11 s on 4 vCPUs (AMD EPYC).", "BoltzTraP2, band interpolation and search for valleys (8 atoms, 10 bands, 165 irreducible k-points): 4 s on 4 vCPUs (AMD EPYC).", "Together these used 57 vCPU-minutes."]}}